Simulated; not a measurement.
{"formula": "AgHg2GaTe4", "space_group": "I-42m", "property": "quasiparticle band gap", "method": {"name": "G₀W₀ from HSE06, without phonons or spin–orbit coupling", "program": "dft", "known_error": "In our tests on six crystals whose gaps in r²SCAN are too narrow to start from, G₀W₀ from HSE06 without spin–orbit coupling was 0.1 to 0.5 eV wider than the measured gap."}, "notes": ["Spin–orbit coupling on Hg and Te can narrow the gap by tenths of an eV or more where their p or d states form a band edge, above all a degenerate one.", "The DFT code gives the quasiparticle levels, and our own scripts extrapolate them in plane waves and k-points and interpolate them onto a denser mesh of k-points."], "structure": {"cell": {"a": 6.421, "c": 12.569}, "sites": [["Ag", "2a", 0, 0, 0], ["Hg", "4d", 0, 0.5, 0.25], ["Ga", "2b", 0, 0, 0.5], ["Te", "8i", 0.2406, 0.2406, 0.383]], "relaxed_in": "r²SCAN+rVV10", "starting_structure": "a calculated one, made by putting other elements into a structure from the Materials Project or the Crystallography Open Database and relaxing it with the learned potential PET-OMat"}, "values": {"band_gap_eV": 0.76, "gap_type": "direct", "valence_top_at": "Γ", "conduction_bottom_at": "Γ", "least_direct_gap_eV": 0.76, "numerical_error_eV": 0.07, "quasiparticle_weight_at_valence_top": 0.75, "quasiparticle_weight_at_conduction_bottom": 0.77, "gap_between_the_same_states_in_HSE06_eV": 0.61, "gap_between_the_same_states_with_bare_exchange_eV": 5.2, "band_gap_with_spin_orbit_eV": null}, "ground_state": {"method": "r²SCAN+rVV10", "program": "dft", "energy_above_hull_meV_per_atom": 3, "band_gap_eV": 0.17, "band_gap_with_spin_orbit_eV": 0.0, "magnetic_order": "none"}, "notes_on_the_results": {"notes": ["On 75 k-points, with the screening and the empty bands cut off at 100 eV, G₀W₀'s gap is an unconverged 0.71 eV. Extrapolating the mesh, from 32 and 75 points, changes that by +0.05 eV. Extrapolating the basis, by runs with harder PAW files and cutoffs of up to 260 eV on a coarser mesh, and by a remainder that is fitted to higher cutoffs in small cells, changes it by 0.00 eV. The numerical error is about ±0.07 eV, mostly from the basis.", "The gap with spin–orbit coupling isn't given as a value. The coupling leaves r²SCAN with little or no gap. Adding its shifts all the same would leave 0.59 eV, which may be far out."]}, "run_times": {"this_property": ["G₀W₀@HSE06 quasiparticle energies with their ground state, 4 runs (8 atoms): from 28 s (4 k-points, 705 bands, 105 eV screening cutoff) to 1.9 min (4 k-points, 2,538 bands, 260 eV screening cutoff) on 16 vCPUs (AMD EPYC), summing to 4.1 min.", "G₀W₀@HSE06 quasiparticle energies with their ground state (8 atoms, 75 k-points, 656 bands, 100 eV screening cutoff): 31 s on 60 vCPUs (AMD EPYC).", "G₀W₀@HSE06 quasiparticle energies with their ground state (8 atoms, 4 k-points, 656 bands, 100 eV screening cutoff): 41 s on 4 vCPUs (AMD EPYC).", "r²SCAN+rVV10 single point with band energies, 2 runs (8 atoms, 5×5×5 k-mesh): 13 s (bands at 1 k-point) and 15 s (bands at 15 k-points) on 4 vCPUs (Intel Xeon).", "r²SCAN single point, 2 runs (8 atoms): 8 s (32 k-points) and 19 s (147 k-points) on 4 vCPUs (Intel Xeon).", "r²SCAN single point with band energies (8 atoms, 5×5×5 k-mesh, bands at 61 k-points): 8 s on 16 vCPUs (AMD EPYC).", "r²SCAN single point with band energies, 3 runs (8 atoms, 5×5×5 k-mesh): from 10 s to 21 s (both of those: bands at 3 k-points) on 4 vCPUs, summing to 45 s.", "r²SCAN+SOC single point with band energies (8 atoms, 75 k-points, with a search for the band edges over many further k-points): 14 s on 16 vCPUs (AMD EPYC).", "Together these used 1.9 vCPU-hours."]}}